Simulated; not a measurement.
{"property": "hyperfine couplings of a paramagnetic defect, as ESR and ENDOR would see them", "host": "monoclinic ZrO₂", "formula": "ZrO2", "defect": "Al on a site of Zr next to F on a site of O", "symbol": "Al_Zr–F_O", "charge": 1, "spin_S": "1/2", "lies_on": "site 2 of O's 2 kinds (3 Zr at a mean 2.09 Å in the crystal)", "method": "Every coupling is calculated by DFT, and not measured, in the plane-wave PAW program VASP 6.6.1 (a patched build), with the tensors as in Szász, Hornos, Marsman and Gali (Phys. Rev. B 88, 075202). Each is under its method's name: the screened hybrid HSE06; DD-PBE0, an unscreened hybrid with a share of 1/ε∞ = 0.206 of exact exchange (with ε∞ from r²SCAN in our DFT code); the meta-GGA r²SCAN; or the GGA PBEsol. With less exact exchange a trapped carrier tends to spread further. The cell has 144 sites, on r²SCAN's lattice from our DFT code, with the Γ point alone, a cutoff of 400 eV and the PAW files Al_GW, F, O and Zr_sv_GW. The starting structure and the spin came from an earlier search over sites, shapes and spins, in r²SCAN and HSE06 in our DFT code. HSE06 relaxed it at that spin, aiming at forces under 0.05 eV/Å. Each method was then made self-consistent at that one structure and spin, from HSE06's orbitals. The contact term includes VASP's perturbative term for the core's polarisation at F and O, which VASP finds with a GGA's potential in every method. It leaves out the frozen core's polarisation at Al and Zr. The calculation is scalar-relativistic, with no spin–orbit coupling, and so has no g shift and no orbital term. It has no vibrations either. Nuclear spins, moments and abundances are from EasySpin's table, after Stone (IAEA INDC(NDS)-0658 and 0650).", "lab_check": "For nuclei other than transition-metal guests' own, the method passed its check against 73 measured couplings of 45 centres: HSE06's median error in a coupling's size was 7%, with 65 within 30%. DD-PBE0's was 7%, r²SCAN's 10% and PBEsol's 19%. HSE06's median error in 16 measured quadrupole couplings' sizes was 8%, and 58 of 71 centres had the point group of their source's model. Signs weren't checked, and many of the measured values were read from abstracts or from others' tables. Another 8 measured centres have no finished calculation.", "known_error": "In tests in HSE06 on a few centres, the largest coupling of the atom with the most spin changed by up to 7% in a cell twice as large (5 centres, in SiC, AlN, Si₃N₄ and HfO₂), by up to 3% with a higher cutoff and finer grids (9 centres), and by under 1% when relaxed further (10). In the first two of those tests, weaker couplings changed by up to 11% and 6%. All of those were at the Γ point. For five more centres in smaller cells of InGaZnO₄, In₂O₃ and ZnO, three of them at a mean-value point, the higher cutoff and finer grids changed none by over 4%. In narrower gaps the spin reaches further, and the errors are larger: for Se⁺ in Si, in PBEsol, 512 sites on a mesh changed the nearest Si's coupling by about 20%, and a weaker one by over a factor of two. Each PAW file was tested on a few small radicals or free ions, against all-electron X2C in PySCF in the same functional, with the coupling's operator by our own code. Each isotope below has VASP's error in a for the worst test with s-like spin, and for the worst with pure p or d spin, whose a comes from polarisation alone, where there was such a test. Those errors are percentages of the all-electron HSE06 value, and a positive one lies on the side away from zero. With p or d spin, much of r²SCAN's and PBEsol's difference from HSE06 in a is this error in the core's treatment, so b and the atoms' spins compare the functionals more fairly. The field gradients weren't tested in that way. Quadrupole couplings of B, Zn, Ga, Ge and In may be somewhat off. Searching 61 defects again, with three times the random moves, found a lower state at 7 of their 183 stable charges (4%).", "definitions": "Couplings are for H = S·A·I, with the state's whole spin S, and include the sign of the isotope's magnetic moment. The isotropic part a is the contact term. The axial part b is half of the dipolar principal value of largest size, so an axial tensor has a + 2b along its axis and a − b across it. At g = 2, 28.0 MHz splits a line by 1 mT. Vzz is the electric field gradient's principal value of largest size, and η is |Vxx − Vyy|/|Vzz|. In the methods other than HSE06, b and Vzz are from the principal values whose axes lie nearest to HSE06's. An atom's spin is the net spin, in electrons, of all the space that is nearer to it than to any other atom, so a vacancy's is shared among its neighbours. The parts by angular momentum are those within its PAW sphere, which misses much of a diffuse orbital and can take in some of a neighbour's. Places are in Å from the defect's middle. They and the axes are in the Cartesian frame of the primitive cell below. A small v is a vacancy.", "notes": ["The search met a lower state, at this charge or another, in which the host had rearranged further or another defect had formed. That state wasn't taken as a start.", "The quadrupole coupling of Al may be somewhat too small, through its PAW file.", "A small a of Zr is rough, and wasn't used in finding the point group. The couplings were calculated with VASP's fine grid doubled. "], "structure_in_HSE06": {"in_words": "One Al lies 0.50 Å from a 7-fold site of Zr, with 5 O at 1.85 to 1.98 Å and 1 F at 2.38 Å. One F lies on a 3-fold site of O, with 2 Zr at 2.22 to 2.23 Å, 1 Al at 2.38 Å and 6 O at 2.60 to 2.86 Å. Those two atoms are 2.38 Å apart.", "atoms_as_element_x_y_z_spin": ["Al 0.58 0.88 -0.56 0.00", "F -0.58 -0.88 0.56 0.00", "O -1.08 1.71 -0.50 0.00", "O 1.61 2.16 -1.44 0.00", "O -0.20 -0.03 -2.03 0.00", "O 1.29 1.65 1.05 0.20", "O 2.00 -0.43 -1.01 0.02", "Zr -2.43 -2.06 0.24 0.00", "Zr 0.09 -1.64 2.55 -0.01", "O -1.60 -2.69 2.12 0.00", "O 1.81 -0.59 1.66 0.72", "O -1.09 -0.13 3.19 0.00", "O -1.16 -3.47 -0.49 0.00", "O 1.20 -3.12 1.23 0.01", "O -3.03 -0.55 -1.13 0.00"]}, "spin_on_all_atoms_by_element": {"HSE06": {"Al": 0.0, "F": 0.0, "O": 1.03, "Zr": -0.03}, "DD-PBE0": {"Al": 0.0, "F": 0.0, "O": 1.03, "Zr": -0.03}, "r²SCAN": {"Al": 0.0, "F": 0.0, "O": 1.03, "Zr": -0.03}, "PBEsol": {"Al": 0.0, "F": 0.0, "O": 1.02, "Zr": -0.02}}, "isotopes": {"¹⁹F": {"I": "1/2", "γ/2π_MHz/T": 40.078, "natural_abundance_percent": 100.0, "tests_on_radicals": {"with s-like spin": {"all_electron_a_in_HSE06_MHz": 999, "VASP's_error_percent": {"HSE06": -1, "r²SCAN": 7, "PBEsol": 0}}, "with pure p spin": {"all_electron_a_in_HSE06_MHz": 153, "VASP's_error_percent": {"HSE06": 32, "r²SCAN": 205, "PBEsol": 59}}, "VASP's_error_in_b_in_HSE06_percent": 1}}, "²⁷Al": {"I": "5/2", "γ/2π_MHz/T": 11.103, "Q_barn": 0.1466, "natural_abundance_percent": 100.0, "tests_on_radicals": {"with s-like spin": {"all_electron_a_in_HSE06_MHz": 640, "VASP's_error_percent": {"HSE06": -1, "r²SCAN": -5, "PBEsol": 0}}, "with pure p spin": {"all_electron_a_in_HSE06_MHz": -118, "VASP's_error_percent": {"HSE06": 4, "r²SCAN": 11, "PBEsol": -4}}, "VASP's_error_in_b_in_HSE06_percent": 0}}, "¹⁷O": {"I": "5/2", "γ/2π_MHz/T": -5.774, "Q_barn": -0.0256, "natural_abundance_percent": 0.038, "tests_on_radicals": {"with s-like spin": {"all_electron_a_in_HSE06_MHz": -275, "VASP's_error_percent": {"HSE06": 3, "r²SCAN": 15, "PBEsol": 6}}, "with pure p spin": {"all_electron_a_in_HSE06_MHz": -58.8, "VASP's_error_percent": {"HSE06": 5, "r²SCAN": 69, "PBEsol": 19}}, "VASP's_error_in_b_in_HSE06_percent": 2}}, "⁹¹Zr": {"I": "5/2", "γ/2π_MHz/T": -3.975, "Q_barn": -0.176, "natural_abundance_percent": 11.22, "tests_on_radicals": {"with pure d spin": {"all_electron_a_in_HSE06_MHz": 241, "VASP's_error_percent": {"HSE06": 16, "r²SCAN": 58}}, "with s-like spin": {"all_electron_a_in_HSE06_MHz": -255, "VASP's_error_percent": {"HSE06": -12, "r²SCAN": -9, "PBEsol": -10}}, "VASP's_error_in_b_in_HSE06_percent": 0}}}, "about_the_shells": "No symmetry was imposed on the runs. The approximate point group has those of the crystal's operations that keep the nearby atoms within 0.07 Å (0.2 Å in a flexible network, if its bonds match), and the main spins and their couplings within 15%, in HSE06 or on a mesh if one was run. Spins and tensors are averaged over it, since the supercell and its k-point often have less symmetry than the defect. Where they split like nuclei by more than that, the group found is too low. A shell is the nuclei of one element that lie about as far from the defect's middle and whose principal values match within about 5% of the largest, by symmetry or by chance. Its values are their mean, and its place, neighbours and axis are those of one of them. Only the defect's own atoms, those with the most spin and the most strongly coupled are given, and none that lies nearly as close to the defect's image in the next cell. The values are for one frozen structure, whose spin can be gathered on fewer atoms than ESR finds. A real centre that hops or tunnels between like distortions shows their average, and one on another of the host's sites may differ.", "approximate_point_group": "C1", "shells": [{"nucleus": "¹⁹F", "count": 1, "role": "the defect's own", "place_Å": "-0.58 -0.88 0.56", "from_the_nearest_atom_with_the_most_spin_Å": 2.64, "neighbours": "2 Zr at 2.22 to 2.23 Å and 1 Al at 2.38 Å", "spin_on_each_atom": {"HSE06": 0.002, "DD-PBE0": 0.002, "r²SCAN": 0.002, "PBEsol": 0.003}, "spin_in_its_sphere_in_HSE06": {"p": 0.003}, "isotropic_a_MHz": {"HSE06": -2.55, "DD-PBE0": -2.84, "r²SCAN": -2.79, "PBEsol": -0.84}, "core's_part_of_a_in_HSE06_MHz": -4.49, "axial_b_MHz": {"HSE06": 9.52, "DD-PBE0": 9.35, "r²SCAN": 9.11, "PBEsol": 8.46}, "principal_values_in_HSE06_MHz": [16.5, -12.1, -12.0], "axis_of_b_in_HSE06": "0.89 0.00 0.46"}, {"nucleus": "²⁷Al", "count": 1, "role": "the defect's own", "place_Å": "0.58 0.88 -0.56", "from_the_nearest_atom_with_the_most_spin_Å": 2.93, "neighbours": "5 O at 1.85 to 1.98 Å", "spin_on_each_atom": {"HSE06": -0.004, "DD-PBE0": -0.004, "r²SCAN": -0.004, "PBEsol": -0.003}, "spin_in_its_sphere_in_HSE06": {"s": -0.001, "p": -0.001, "d": -0.001}, "isotropic_a_MHz": {"HSE06": -5.36, "DD-PBE0": -4.94, "r²SCAN": -4.65, "PBEsol": -3.18}, "axial_b_MHz": {"HSE06": 0.46, "DD-PBE0": 0.47, "r²SCAN": 0.45, "PBEsol": 0.42}, "principal_values_in_HSE06_MHz": [-6.09, -5.55, -4.44], "axis_of_b_in_HSE06": "0.58 -0.24 0.78", "quadrupole_coupling_eQVzz/h_MHz": {"HSE06": 10.2, "DD-PBE0": 10.1, "r²SCAN": 9.74, "PBEsol": 9.93}, "η_in_HSE06": 0.1}, {"nucleus": "¹⁷O", "count": 1, "role": "the one with the most spin in HSE06", "place_Å": "1.81 -0.59 1.66", "neighbours": "3 Zr at 2.13 to 2.24 Å and 1 O at 2.38 Å", "spin_on_each_atom": {"HSE06": 0.717, "DD-PBE0": 0.691, "r²SCAN": 0.638, "PBEsol": 0.528}, "spin_in_its_sphere_in_HSE06": {"s": 0.012, "p": 0.596}, "isotropic_a_MHz": {"HSE06": -56.3, "DD-PBE0": -51.1, "r²SCAN": -89.1, "PBEsol": -29.8}, "core's_part_of_a_in_HSE06_MHz": 95.3, "axial_b_MHz": {"HSE06": -111, "DD-PBE0": -107, "r²SCAN": -99.8, "PBEsol": -80.5}, "principal_values_in_HSE06_MHz": [-278, 54.9, 54.2], "axis_of_b_in_HSE06": "-0.39 0.67 -0.63", "quadrupole_coupling_eQVzz/h_MHz": {"HSE06": -11.8, "DD-PBE0": -11.3, "r²SCAN": -10.1, "PBEsol": -7.68}, "η_in_HSE06": 0.01}, {"nucleus": "¹⁷O", "count": 1, "place_Å": "1.29 1.65 1.05", "from_the_nearest_atom_with_the_most_spin_Å": 2.38, "neighbours": "1 Al at 1.93 Å and 3 Zr at 2.24 to 2.77 Å", "spin_on_each_atom": {"HSE06": 0.2, "DD-PBE0": 0.211, "r²SCAN": 0.219, "PBEsol": 0.228}, "spin_in_its_sphere_in_HSE06": {"s": 0.006, "p": 0.173}, "isotropic_a_MHz": {"HSE06": -34.6, "DD-PBE0": -32.5, "r²SCAN": -42.3, "PBEsol": -22.7}, "core's_part_of_a_in_HSE06_MHz": 28.0, "axial_b_MHz": {"HSE06": -32.7, "DD-PBE0": -34.2, "r²SCAN": -35.0, "PBEsol": -34.5}, "principal_values_in_HSE06_MHz": [-100, -2.01, -1.75], "axis_of_b_in_HSE06": "-0.23 0.94 -0.24", "quadrupole_coupling_eQVzz/h_MHz": {"HSE06": -3.29, "DD-PBE0": -3.45, "r²SCAN": -3.43, "PBEsol": -3.37}, "η_in_HSE06": 0.85}, {"nucleus": "¹⁷O", "count": 1, "place_Å": "3.52 -2.67 2.14", "from_the_nearest_atom_with_the_most_spin_Å": 2.74, "neighbours": "3 Zr at 2.05 to 2.17 Å", "spin_on_each_atom": {"HSE06": 0.046, "DD-PBE0": 0.049, "r²SCAN": 0.061, "PBEsol": 0.077}, "spin_in_its_sphere_in_HSE06": {"s": 0.001, "p": 0.041}, "isotropic_a_MHz": {"HSE06": -6.92, "DD-PBE0": -6.48, "r²SCAN": -9.73, "PBEsol": -4.95}, "core's_part_of_a_in_HSE06_MHz": 6.71, "axial_b_MHz": {"HSE06": -8.06, "DD-PBE0": -8.52, "r²SCAN": -10.1, "PBEsol": -11.9}, "principal_values_in_HSE06_MHz": [-23.0, 1.24, 1.03], "axis_of_b_in_HSE06": "-0.64 0.77 0.04", "quadrupole_coupling_eQVzz/h_MHz": {"HSE06": -0.53, "DD-PBE0": -0.54, "r²SCAN": -0.68, "PBEsol": -0.92}, "η_in_HSE06": 0.82}, {"nucleus": "⁹¹Zr", "count": 1, "place_Å": "2.38 1.04 2.91", "from_the_nearest_atom_with_the_most_spin_Å": 2.13, "neighbours": "7 O at 2.03 to 2.32 Å", "spin_on_each_atom": {"HSE06": -0.017, "DD-PBE0": -0.017, "r²SCAN": -0.016, "PBEsol": -0.012}, "spin_in_its_sphere_in_HSE06": {"s": -0.003, "p": -0.001, "d": -0.013}, "isotropic_a_MHz": {"HSE06": 13.8, "DD-PBE0": 12.9, "r²SCAN": 12.0, "PBEsol": 10.2}, "axial_b_MHz": {"HSE06": 0.58, "DD-PBE0": 0.55, "r²SCAN": 0.62, "PBEsol": 0.73}, "principal_values_in_HSE06_MHz": [14.9, 13.7, 12.7], "quadrupole_coupling_eQVzz/h_MHz": {"HSE06": -28.5, "DD-PBE0": -28.5, "r²SCAN": -28.4, "PBEsol": -28.7}, "η_in_HSE06": 0.08}, {"nucleus": "¹⁷O", "count": 1, "place_Å": "1.23 -0.56 4.14", "from_the_nearest_atom_with_the_most_spin_Å": 2.55, "neighbours": "4 Zr at 2.15 to 2.32 Å", "spin_on_each_atom": {"HSE06": 0.019, "DD-PBE0": 0.02, "r²SCAN": 0.024, "PBEsol": 0.029}, "spin_in_its_sphere_in_HSE06": {"s": 0.001, "p": 0.018}, "isotropic_a_MHz": {"HSE06": -5.5, "DD-PBE0": -5.31, "r²SCAN": -6.52, "PBEsol": -4.74}, "core's_part_of_a_in_HSE06_MHz": 2.9, "axial_b_MHz": {"HSE06": -3.79, "DD-PBE0": -3.91, "r²SCAN": -4.51, "PBEsol": -4.86}, "principal_values_in_HSE06_MHz": [-13.1, -1.73, -1.67], "axis_of_b_in_HSE06": "-0.50 0.20 0.84", "quadrupole_coupling_eQVzz/h_MHz": {"HSE06": -0.85, "DD-PBE0": -0.86, "r²SCAN": -0.9, "PBEsol": -0.89}, "η_in_HSE06": 0.66}, {"nucleus": "¹⁷O", "count": 1, "place_Å": "2.00 -0.43 -1.01", "from_the_nearest_atom_with_the_most_spin_Å": 2.68, "neighbours": "1 Al at 1.98 Å and 3 Zr at 2.15 to 2.34 Å", "spin_on_each_atom": {"HSE06": 0.021, "DD-PBE0": 0.022, "r²SCAN": 0.028, "PBEsol": 0.035}, "spin_in_its_sphere_in_HSE06": {"p": 0.02}, "isotropic_a_MHz": {"HSE06": -2.37, "DD-PBE0": -2.14, "r²SCAN": -3.75, "PBEsol": -2.04}, "core's_part_of_a_in_HSE06_MHz": 3.19, "axial_b_MHz": {"HSE06": -4.14, "DD-PBE0": -4.29, "r²SCAN": -5.17, "PBEsol": -5.92}, "principal_values_in_HSE06_MHz": [-10.7, 1.85, 1.69], "axis_of_b_in_HSE06": "-0.05 -0.16 0.99", "quadrupole_coupling_eQVzz/h_MHz": {"HSE06": 1.2, "DD-PBE0": 1.17, "r²SCAN": 1.09, "PBEsol": 0.96}, "η_in_HSE06": 0.65}], "agreement_between_methods": {"about": "Each is against HSE06. The overlap is 1 − Σ|s − s′|/Σ(|s| + |s′|) over all atoms, and is 1 where their spins are the same. The counts and the mean are over the shells above that have a principal value of 5 MHz or more in HSE06, and the mean is of the changes' sizes, in the principal value whose axis lies nearest to that of HSE06's largest. DD-PBE0 has nearly HSE06's share of exact exchange in this host, so their agreement is little test.", "DD-PBE0": {"overlap_of_the_atoms'_spins": 0.98, "shells_with_the_same_sign_of_a": "8 of 8", "same_strongest_shell": true, "mean_change_in_the_largest_principal_value_percent": 3}, "r²SCAN": {"overlap_of_the_atoms'_spins": 0.93, "shells_with_the_same_sign_of_a": "8 of 8", "same_strongest_shell": true, "mean_change_in_the_largest_principal_value_percent": 16}, "PBEsol": {"overlap_of_the_atoms'_spins": 0.82, "shells_with_the_same_sign_of_a": "8 of 8", "same_strongest_shell": true, "mean_change_in_the_largest_principal_value_percent": 21}}, "host_crystal": {"space_group": "P2_1/c", "primitive_cell_Å": ["5.1534 0.0000 -0.0098", "0.0000 5.2249 0.0000", "-0.8617 0.0000 5.2606"], "supercell_matrix": [[-1, -2, -1], [1, -2, 1], [-2, 1, 1]], "nearest_image_Å": 12.5}, "run_times": ["a rough start in PBEsol or PBEsol+U, an HSE06 relaxation, and the couplings in HSE06 and then in the three other methods, in VASP (144 atoms): 10,445 s on 16 vCPUs (Intel Xeon)."]}